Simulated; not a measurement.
{"film": "amorphous In–Zn oxide (In:Zn = 5:1)", "defect": "an added O₂ molecule", "series": "O₂ molecules in amorphous In–Zn oxide (In:Zn = 5:1), from site to site", "method": "Plane-wave PAW DFT in our DFT code, at the one k-point (¼, ¼, ¼) and at the film's own fixed lattice. r²SCAN found the structures, with the middle of a smooth cutoff at 330 eV in the searches and then at 540 eV. HSE06, DD-PBE0 and HISS are single points at those structures, at 510 eV. DD-PBE0 has 1/ε∞ = 0.244 of exact exchange, by the film's calculated ε∞, and HISS is a double range-separated hybrid. An even number of electrons was relaxed without spin, and then tested for a lower magnetic state in r²SCAN, but not in the hybrids. \"HSE06, relaxed\" is no single point, but has each structure converged again in HSE06. At each charge DFT relaxed starting structures about the site. Where a first round of those gave a form of the wanted sort, with an even number of electrons, a learned potential proposed more. The lowest form of that sort was taken, which needn't be the lowest in the cell. Where hops were searched, it then settled, step by step, into any lower minimum that it reaches with its charge kept, either over less than 0.2 eV or, if that minimum is no hop away, by a way no higher than its lowest hop. The film wasn't annealed about it. The two added O stay bonded: as a molecule at 0, a superoxide at −1 and a peroxide at −2. Unlike other even forms, the molecule was relaxed with spin, as a triplet, and has to keep at least 1.4 of its spin of 2 on its own atoms. Two separate added O may lie lower, and so may the charge −4, as two oxide ions. The first starts lay within about 3.5 Å of the chosen O, and were followed wherever they relaxed to. No dispersion correction was added, which would lower a molecule's energy in the film. Its turning and rattling are treated as harmonic vibrations, which is crude in a wide void. A formation energy has the Fermi level at the same method's conduction edge, counts O from ½O₂ at rest, and has Kumagai and Oba's correction for a charge's images. A level (q/q′) is the Fermi level at which those charges' lowest forms tie. Unless they say otherwise, levels are counted from the same method's conduction edge in the perfect cell, with its atoms at rest, so a positive one is in the band. The valence edge is that cell's highest filled level, and a level under it means that the holes would rather be in the band. Two charges' forms may lie at different places, and what is calculated from both then includes the energy of that move. The edges are from a 2×2×2 mesh through Γ. Electrons that spread over more than a quarter of the atoms are the band's, and give no value. Atoms' charges and spins, lengths and harmonic wavenumbers are r²SCAN's, the last with all but the defect's own atoms held. A free energy adds the ideal gases, those atoms' modes and an O₂'s spin states, less the chosen O's three modes for each O of the film that those atoms include or replace, and no other change in the film's vibrations or edges. To see whether the glass itself had relaxed, each of r²SCAN's forms was undone and relaxed, which can miss a gain. A form one hop away wasn't, and may include one. It's the end of a hop that was recorded, and others may end lower. In, Ga and Zn count as bonded to O, F or N within 2.65, 2.35 and 2.5 Å, and to Cl within 0.35 more. Two anions are bonded within 2.1 Å, or 2.3 with Cl. A metal's count of O leaves out an added O₂. Its bond to O is broken or made if it passes that length by 0.15 Å on both sides. Coordinates are in Å from the middle of the defect's anions, or from the O that has most of a lone hole, as are a form's distances to the chosen site and to other forms. The film's change leaves out any atom that is added or taken out, with its bonds.", "film's_making": "The film is modelled by 7 cubic, periodic and stoichiometric cells of 174 atoms, with no surface and no hydrogen of their own. A learned potential cooled each from a melt, at 30 K/ps from 1,900 to 700 K, at no pressure. Most compositions were cooled more slowly, but those like this one then tend to crystallise. 1 more of this film's cells was dropped for beginning to crystallise. r²SCAN relaxed the cells to zero pressure, though a cube keeps a shear stress of about 1 GPa, and aged them: it put a vacancy (neutral, and +2) or a proton at each O, or a hydride beside each metal atom, relaxed, undid that and relaxed again, and kept any form that was over 0.04 eV lower with no O–O or metal–metal bond. A wider search can still find lower ones. A sputtered or ALD film isn't made so, and its structure may differ.", "known_errors": "At 30 sites of ten such defects in three compositions, r²SCAN's search was repeated with up to twice the starts and other random shakes. Of their 55 forms, 51 kept their energy within 0.05 eV. The other four differed by 0.3 to 0.5 eV (20 to 35% of r²SCAN's mean gap), two each way, so a search can miss a lower form. In cells four times as large, relaxed again in r²SCAN at the lower cutoff and with no new search, 55 formation energies moved by 0.13 eV, and 39 levels by 0.12 (root mean squares; both about 9% of that gap). Those of charged added O, of two holes and of two trapped electrons moved by up to 0.5. At the same structures, 16 r²SCAN levels differed in VASP by 0.04 eV, and 47 formation energies by 0.08 (root mean squares; 3 and 6% of that gap). From each method's conduction edge, 27 two-electron levels of added O, and of N, F or Cl in an O's place, lay on average 0.60 eV higher in r²SCAN than in the RPA with G₀W₀'s edge, and 0.42 higher in HSE06 (20 and 14% of G₀W₀'s gap). DD-PBE0's and HISS's differed from the RPA's by 2 and 4% of it (root mean squares).", "lab_check": "No energy or level of this defect in an amorphous film was compared with a measurement, so those and their trends with composition are unchecked. We found no sound measured energy of a peroxide of In, Ga or Zn. In crystals, the enthalpies of making Li₂O₂, SrO₂ and BaO₂ from their metals' oxides and O₂ were compared with measured ones, at 298 K and with r²SCAN's harmonic modes. HSE06's were too high by 0.29 eV for each added O (a root mean square; 49% of their size), which misses our bar of 0.2 eV, DD-PBE0's by 49%, HISS's by 41% and r²SCAN's by 27%. HSE06's changes between metals were off by 17% of the measured changes, within our bar of 50%. HSE06's gap of amorphous InGaZnO₄ is 21% under measured ones, and DD-PBE0's and HISS's are 8 to 9% over.", "cell": {"atoms": "In60 Zn12 O102", "side_Å": 13.3, "film's_density_g/cm³": 6.63}, "site": "cell 1, site 146, an O that was chosen beside its cell's widest void", "cell's_gap_eV": {"r²SCAN": 0.87, "HSE06": 1.89, "DD-PBE0": 2.52, "HISS": 2.82, "HSE06, relaxed": 1.94}, "calculated_static_permittivity_in_the_correction": 15.4, "charges": [{"charge": "0", "starting_structures": "28, of which 2 shared their charge with a band, or had another spin on the molecule", "it_is": "a triplet O₂ molecule", "bonds": ["O–O at 1.217 Å"], "its_anions": [{"atom": "O", "its_metals_(and_how_many_O_each_has)": "none", "Bader_charge_e": 0.04, "spin": 1.01}, {"atom": "O", "its_metals_(and_how_many_O_each_has)": "In at 2.46 Å (4 O)", "Bader_charge_e": -0.18, "spin": 0.77}], "from_the_chosen_site_Å": 2.42, "film's_change": {"furthest_move": "Zn by 0.52 Å", "move_over_0.5_Å": "1 Zn", "bonds_made": "1 Zn–O"}, "its_own_atoms'_wavenumbers_cm⁻¹": [1482, 216, 196, 158, 127, 112], "formation_energy_eV": {"r²SCAN": 0.58, "HSE06": 1.0, "DD-PBE0": 0.99, "HISS": 0.88, "HSE06, relaxed": 0.97}, "to_add_for_a_free_energy_eV": {"against": "0.2 bar of O₂", "100 °C": 0.64, "250 °C": 0.87}}, {"charge": "−1", "starting_structures": "14, of which 1 shared their charge with a band, or had another spin on the molecule", "it_is": "a superoxide ion", "bonds": ["O–O at 1.328 Å"], "its_anions": [{"atom": "O", "its_metals_(and_how_many_O_each_has)": "Zn at 2.06 Å (4 O)", "Bader_charge_e": -0.34, "spin": 0.51}, {"atom": "O", "its_metals_(and_how_many_O_each_has)": "Zn at 2.09 Å (3 O), In at 2.37 Å (5 O)", "Bader_charge_e": -0.46, "spin": 0.41}], "from_the_chosen_site_Å": 3.08, "film's_change": {"furthest_move": "O by 1.91 Å", "move_over_0.5_Å": "2 O, 2 In and 1 Zn", "bonds_broken": "3 In–O and 1 Zn–O", "bonds_made": "3 In–O"}, "atoms_within_3.5_Å_xyz": "O -0.17 -0.63 0.10; O 0.17 0.63 -0.10; Zn 2.13 0.63 -0.84; Zn -1.89 -1.32 -0.80; In -1.35 2.20 -1.03; O -2.24 0.47 -1.91; O 2.96 -0.74 0.11; O 1.45 0.49 -2.68; O -1.00 -0.19 2.94; O -2.51 1.85 0.64; In -2.73 0.34 1.96; O 2.51 2.33 0.00; In -0.78 0.06 -3.37; In 2.23 -2.45 1.03", "its_own_atoms'_wavenumbers_cm⁻¹": [1164, 419, 323, 190, 182, 132], "formation_energy_eV": {"r²SCAN": 0.29, "HSE06": 0.46, "DD-PBE0": 0.17, "HISS": -0.25, "HSE06, relaxed": 0.42}, "of_which_the_images'_correction_in_r²SCAN_eV": 0.09, "to_add_for_a_free_energy_eV": {"against": "0.2 bar of O₂", "100 °C": 0.69}}, {"charge": "−2", "starting_structures": "40", "it_is": "a peroxide ion", "bonds": ["O–O at 1.503 Å"], "its_anions": [{"atom": "O", "its_metals_(and_how_many_O_each_has)": "Zn at 1.97 Å (4 O), In at 2.44 Å (4 O)", "Bader_charge_e": -0.7}, {"atom": "O", "its_metals_(and_how_many_O_each_has)": "Zn at 1.97 Å (3 O), In at 2.29 Å (5 O)", "Bader_charge_e": -0.73}], "from_the_chosen_site_Å": 3.06, "film's_change": {"furthest_move": "O by 1.88 Å", "move_over_0.5_Å": "3 O, 1 Zn and 2 In", "bonds_broken": "3 In–O and 1 Zn–O", "bonds_made": "2 In–O"}, "atoms_within_3.5_Å_xyz": "O -0.07 -0.75 0.00; O 0.07 0.75 0.00; Zn 1.81 0.79 -0.93; Zn -1.82 -1.22 -0.76; In -1.39 2.21 -1.00; In 1.80 -1.99 0.97; O 2.84 -0.21 0.34; O -2.34 0.54 -1.93; O -1.10 -0.07 2.93; O 1.33 0.58 -2.80; O -2.63 1.98 0.63; In -2.83 0.45 1.92; O 2.35 2.53 -0.16; In -0.85 0.16 -3.38", "its_own_atoms'_wavenumbers_cm⁻¹": [827, 474, 424, 252, 191, 150], "highest_filled_Kohn–Sham_level,_where_it's_over_the_valence_edge_and_lies_at_the_defect,_from_the_conduction_edge_eV": {"r²SCAN": -0.09, "HSE06": -1.21, "DD-PBE0": -1.85, "HISS": -2.25, "HSE06, relaxed": -1.14}, "formation_energy_eV": {"r²SCAN": 0.42, "HSE06": 0.5, "DD-PBE0": -0.08, "HISS": -0.61, "HSE06, relaxed": 0.4}, "of_which_the_images'_correction_in_r²SCAN_eV": 0.37, "to_add_for_a_free_energy_eV": {"against": "0.2 bar of O₂"}}], "between_the_charges'_forms_in_r²SCAN_Å": {"0 and −1": 2.4, "0 and −2": 2.3, "−1 and −2": 0.2}, "levels_from_the_conduction_edge_eV": {"(0/−2)": {"r²SCAN": -0.08, "HSE06": -0.25, "DD-PBE0": -0.53, "HISS": -0.75, "HSE06, relaxed": -0.29}, "(0/−1)": {"r²SCAN": -0.29, "HSE06": -0.53, "DD-PBE0": -0.82, "HISS": -1.13, "HSE06, relaxed": -0.56}, "(−1/−2)": {"r²SCAN": 0.13, "HSE06": 0.04, "DD-PBE0": -0.24, "HISS": -0.36, "HSE06, relaxed": -0.01}}, "correlation_energy_U,_the_second_electron's_level_less_the_first's_eV": {"r²SCAN": 0.42, "HSE06": 0.58, "DD-PBE0": 0.58, "HISS": 0.77, "HSE06, relaxed": 0.54}, "stablest_of_these_charges_at_the_conduction_edge,_before_any_hop": {"r²SCAN": "−1", "HSE06": "−1", "DD-PBE0": "−2", "HISS": "−2", "HSE06, relaxed": "−2"}, "those_methods_agree_on_it": false, "notes": ["At charge −2, in r²SCAN, the highest filled level lies over the conduction edge or within 0.3 eV of it, so in a larger cell the band may take its electrons."], "note_on_the_runs": "A run of rough relaxations has up to four, with the time of all and the steps of the longest.", "run_times": ["rough r²SCAN relaxations of a search, in our DFT code, 7 runs (176 atoms): 651 to 1,554 s each on 8 vCPUs (AMD EPYC, Intel Xeon).", "rough r²SCAN relaxations of a search, in our DFT code, 29 runs (174 to 176 atoms): 105 to 4,814 s each on 4 vCPUs (AMD EPYC, Intel Xeon).", "relaxations with a learned potential, and not DFT, 2 runs (176 atoms): 8 to 9 s each on one shared H100.", "r²SCAN relaxation and single point, in our DFT code (176 atoms): 962 s on 16 vCPUs (AMD EPYC).", "single points in HSE06, DD-PBE0, HISS, with the search for lower states, in our DFT code, 3 runs (176 atoms): 53 to 271 s each on one H100.", "HSE06 relaxation and single point, in our DFT code, 3 runs (176 atoms): 24 to 94 s each on one H100.", "r²SCAN force constants by finite differences, in our DFT code, 4 runs (174 to 176 atoms): 435 to 1,364 s each on 8 vCPUs (AMD EPYC, Intel Xeon).", "r²SCAN relaxation and single point, in our DFT code, 5 runs (174 to 176 atoms): 231 to 1,754 s each on 8 vCPUs (AMD EPYC, Intel Xeon).", "the molecule O₂ in each method, in our DFT code (2 atoms): 76 s on one H200.", "rough r²SCAN relaxations of a search, in our DFT code (174 atoms): 17 s on one H200.", "r²SCAN relaxation and single point, in our DFT code (174 atoms): 19 s on one H200.", "single points in HSE06, DD-PBE0, HISS, with the search for lower states, in our DFT code (174 atoms): 64 s on one H200.", "HSE06 relaxation and single point, in our DFT code (174 atoms): 21 s on one H200.", "single points in r²SCAN, HSE06, DD-PBE0, HISS, with the search for lower states, in our DFT code (174 atoms): 143 s on one H200.", "single points in HSE06, with the search for lower states, in our DFT code (174 atoms): 45 s on one H200."]}